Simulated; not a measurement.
{"material": "amorphous SiO₂/largely crystalline HfO₂ with an oxide layer of 75% Ba and 25% Gd", "family": "dipole layers between amorphous silica and largely crystalline hafnia", "design": {"dopant": "Gd", "codopant": "Ba", "share": 75}, "added_cations_1e14_per_cm2": {"Ba": 5.44, "Gd": 1.81}, "method": "Learned potentials made this structure. NEP89 quenched the two films, and PET-MAD relaxed them, and then, with every mass set to 25 u, melted the middle of the stack at 5000 K, held it at 3200 K for 4.5 ps, cooled it to 1400 K in 9 ps and then to 100 K, and relaxed it. r²SCAN in VASP at 420 eV (PAW, Γ point, dipole correction) then relaxed it for up to 12 steps, towards 0.12 eV/Å. Atoms tagged 0 stayed where the potentials put them, and those tagged 2 moved as one body. A threshold shift is the vacuum step of a blank, which is the same stack with a layer of HfO₂, less this stack's. The learned potential is poor for open 4f shells, so it melted Y in place of Gd, and only the DFT relaxation tells the two apart. There Gd is trivalent, with its 4f electrons held in the core, so their levels are left out of the gap. Our DFT code has no PAW file of Eu, Gd or Yb with 4f in the core, so VASP calculated these cells. The undoped ones are our DFT code's.", "check_against_measurements": "This method missed its check: for six elements, differences between mean shifts were 0.32 V off, where 0.25 was allowed and predicting no change gives 0.44. That supports a large change's direction, and not its size. The other quantities are unchecked. No measured shift was compared for Ba. Measured with Gd alone, in other stacks: about −0.35 V from a cap of unknown dose, though +0.11 V without the gate's silicon overlayer (Caraveo-Frescas et al., Applied Physics Letters, 2012).", "limits": "There is no silicon channel, gate metal or fixed charge, and the layer was put at the interface by hand. The potentials have no explicit long-range electrostatics. PET-MAD's energies favour large dipoles more than r²SCAN's do, so it probably exaggerates differences between layers. The slab's free faces can set its gap. The melt's height is fixed by an assumed volume for each oxide, which the added thickness mostly repeats.", "note": "This is one small glass. Its step scatters from glass to glass by 0.6 to 1.2 V, depending on the layer, so only the mean of many is a prediction. A state's shares are of its weight inside VASP's PAW spheres, and another division would give other shares.", "zero_of_the_shifts": "The blank only adds HfO₂ to HfO₂, which should shift nothing, yet its vacuum step lies 0.26 ± 0.05 V from that of the stack with no layer, for an unknown cause. So the zero of these shifts is unsure by about that much, and those from the blank were mostly more negative than the measured ones.", "threshold_shift_of_all_cells_V": {"mean": -1.005, "standard_error": 0.079, "cells": 126, "mean_from_the_stack_with_no_layer": -0.74}, "r2SCAN": {"vacuum_step_hafnia_less_silica_eV": 0.622, "slab_gap_eV": 3.697, "highest_filled_state_shares": {"Si": 0.0, "O": 0.94, "Hf": 0.03, "Gd": 0.02, "Ba": 0.01}, "lowest_empty_state_shares": {"Si": 0.33, "O": 0.63, "Hf": 0.0, "Gd": 0.01, "Ba": 0.03}, "threshold_shift_V": -2.927, "largest_force_left_eV_per_angstrom": 0.305, "dopants": {"Ba": {"effective_coordination_number": 5.33, "oxygen_bond_angstrom": 2.671, "share_of_its_oxygens_on_Si": 0.62, "share_of_its_oxygens_on_Hf": 0.46}, "Gd": {"effective_coordination_number": 5.47, "oxygen_bond_angstrom": 2.298, "share_of_its_oxygens_on_Si": 0.55, "share_of_its_oxygens_on_Hf": 0.55}}, "Si_O_Si_bridges": 41, "oxygens_on_one_Si": 14, "O_O_bonds": 0}, "structure_from_the_learned_potentials": {"cell_angstrom": [10.5, 10.5, 30.0], "elements": "Si O Si Si Si O O Si O O Si O O O O O Si O Si O O O O Si O Si Si O O O O Si O O O Si Si Si O O O Si Si Si Si O Si O O O O O O Si O O Si O O O O O O O O O Si O O Si O O Hf Hf O O O O Hf O Hf O O O O O O O Hf O O O O Hf Hf O O O Hf Hf O O Hf Hf O O O Hf O O O O O O O Hf Hf O Hf O O O O O O O O Hf O Hf O Hf Hf O O Hf O Hf O Hf O Hf Hf O Gd O O O Ba Ba O Ba Ba O O Gd O Ba O O Ba", "tags": "00010100000110000111010101100011010000111011011010101100001101001110101121222121112211121121222212212221221122112221221111221112121121122122111111111111111111111", "positions_angstrom": [[4.517, 4.554, 6.404], [3.075, 4.313, 7.097], [4.161, 9.939, 6.421], [4.224, 8.521, 12.691], [8.043, 7.101, 6.487], [4.237, 0.716, 10.45], [4.951, 3.144, 5.747], [3.866, 0.668, 8.902], [1.1, 3.578, 8.764], [8.564, 9.489, 8.853], [5.426, 1.963, 6.764], [9.134, 0.682, 10.798], [10.434, 2.27, 12.526], [9.339, 2.092, 8.492], [1.422, 2.11, 6.657], [8.844, 5.83, 5.89], [1.598, 0.598, 7.237], [5.183, 7.669, 11.697], [1.438, 9.209, 12.792], [6.641, 10.383, 10.485], [9.036, 8.365, 6.549], [3.511, 5.691, 11.7], [6.899, 2.22, 7.33], [9.326, 4.123, 14.882], [2.257, 0.732, 8.716], [5.063, 6.082, 11.404], [8.178, 9.894, 10.397], [7.51, 6.721, 7.984], [4.508, 1.939, 8.118], [8.569, 0.456, 6.595], [9.273, 0.001, 13.329], [9.083, 8.835, 13.066], [5.689, 4.797, 7.511], [3.34, 3.893, 13.643], [2.621, 10.382, 6.202], [6.006, 6.187, 8.283], [9.541, 4.578, 6.606], [8.461, 1.982, 7.111], [4.961, 10.016, 12.685], [5.59, 5.915, 9.807], [8.414, 8.766, 11.543], [9.264, 9.726, 7.385], [2.568, 5.125, 12.966], [2.099, 0.83, 17.774], [1.624, 3.633, 7.211], [1.009, 0.068, 11.958], [10.06, 0.772, 12.124], [5.227, 0.574, 5.949], [6.075, 5.106, 12.141], [0.638, 4.596, 6.346], [2.085, 6.223, 14.037], [5.017, 7.252, 7.562], [9.481, 5.498, 15.717], [5.49, 0.515, 11.504], [9.304, 4.631, 8.239], [4.519, 5.859, 5.413], [5.155, 7.275, 5.936], [0.322, 10.137, 7.43], [8.308, 8.294, 14.322], [2.734, 8.63, 12.017], [6.736, 7.377, 5.552], [9.266, 10.204, 19.221], [4.384, 8.617, 5.514], [4.37, 9.854, 8.06], [1.063, 1.238, 16.668], [9.623, 3.762, 10.655], [10.293, 3.863, 12.189], [8.979, 3.137, 6.089], [1.811, 9.608, 14.302], [10.008, 3.449, 9.124], [1.228, 4.529, 12.14], [0.126, 3.216, 15.165], [3.772, 2.847, 23.067], [2.056, 6.344, 20.371], [9.015, 1.436, 22.582], [3.774, 1.474, 24.541], [2.025, 3.965, 22.765], [7.246, 0.112, 20.646], [0.273, 2.85, 23.062], [5.693, 5.139, 18.882], [5.487, 1.126, 20.371], [3.878, 5.273, 20.625], [5.52, 1.436, 22.581], [3.77, 6.734, 24.512], [2.558, 2.229, 18.6], [0.17, 7.931, 20.821], [5.601, 10.193, 18.839], [2.027, 9.221, 22.753], [5.59, 6.458, 20.54], [5.576, 2.572, 18.979], [7.272, 4.295, 24.586], [0.297, 5.375, 20.449], [3.769, 4.292, 24.587], [0.276, 8.104, 23.033], [5.52, 5.443, 24.151], [9.021, 3.962, 22.77], [3.308, 10.358, 17.379], [3.778, 9.53, 24.571], [9.025, 0.18, 24.159], [0.214, 8.753, 18.866], [5.52, 3.962, 22.775], [0.274, 4.295, 24.58], [7.275, 8.101, 23.037], [3.898, 3.931, 18.965], [0.272, 6.734, 24.505], [5.518, 6.69, 22.559], [8.651, 5.127, 18.739], [9.042, 6.343, 20.398], [5.53, 9.219, 22.756], [2.025, 6.694, 22.555], [3.736, 2.615, 20.894], [3.822, 7.806, 16.987], [7.27, 1.476, 24.542], [0.277, 9.532, 24.571], [0.274, 1.476, 24.532], [8.928, 1.324, 20.406], [3.776, 8.102, 23.035], [7.27, 6.735, 24.514], [5.078, 6.271, 17.245], [3.931, 7.863, 20.847], [8.649, 2.396, 18.744], [4.172, 8.051, 14.208], [9.016, 6.691, 22.556], [7.279, 9.531, 24.576], [6.529, 6.542, 16.059], [7.282, 5.254, 20.876], [1.348, 0.087, 19.07], [2.024, 5.443, 24.144], [2.326, 5.16, 18.713], [7.27, 2.848, 23.068], [0.284, 2.174, 20.851], [7.381, 9.154, 19.158], [9.022, 5.442, 24.146], [2.085, 7.918, 19.051], [7.268, 7.851, 20.863], [5.527, 0.18, 24.16], [2.028, 1.438, 22.58], [7.277, 3.85, 19.353], [9.025, 9.22, 22.754], [2.028, 0.18, 24.157], [3.68, 0.033, 20.411], [2.158, 1.386, 20.534], [3.91, 8.956, 18.979], [5.606, 7.662, 18.827], [8.635, 7.369, 16.36], [8.027, 3.242, 15.294], [5.982, 1.878, 12.132], [4.252, 4.485, 16.944], [5.803, 4.154, 14.47], [9.062, 1.016, 16.304], [7.618, 9.314, 17.129], [0.257, 4.052, 17.819], [6.803, 3.42, 10.454], [0.285, 8.285, 16.887], [8.933, 7.66, 18.79], [2.14, 7.784, 15.502], [9.225, 4.476, 13.211], [5.548, 9.518, 15.69], [7.304, 2.592, 20.972], [0.103, 8.259, 12.829], [2.064, 1.872, 14.35]]}, "structure_after_r2SCAN": {"cell_angstrom": [10.5, 10.5, 30.0], "elements": "Si O Si Si Si O O Si O O Si O O O O O Si O Si O O O O Si O Si Si O O O O Si O O O Si Si Si O O O Si Si Si Si O Si O O O O O O Si O O Si O O O O O O O O O Si O O Si O O Hf Hf O O O O Hf O Hf O O O O O O O Hf O O O O Hf Hf O O O Hf Hf O O Hf Hf O O O Hf O O O O O O O Hf Hf O Hf O O O O O O O O Hf O Hf O Hf Hf O O Hf O Hf O Hf O Hf Hf O Gd O O O Ba Ba O Ba Ba O O Gd O Ba O O Ba", "tags": "00010100000110000111010101100011010000111011011010101100001101001110101121222121112211121121222212212221221122112221221111221112121121122122111111111111111111111", "positions_angstrom": [[4.517, 4.554, 6.404], [3.075, 4.313, 7.097], [4.161, 9.939, 6.421], [4.473, 8.375, 12.672], [8.043, 7.101, 6.487], [4.308, 0.698, 10.425], [4.951, 3.144, 5.747], [3.866, 0.668, 8.902], [1.1, 3.578, 8.764], [8.564, 9.489, 8.853], [5.426, 1.963, 6.764], [9.333, 0.535, 10.756], [10.946, 2.019, 12.193], [9.339, 2.092, 8.492], [1.422, 2.11, 6.657], [8.844, 5.83, 5.89], [1.598, 0.598, 7.237], [5.479, 7.487, 11.766], [1.642, 8.84, 12.624], [6.755, 10.408, 10.469], [9.036, 8.365, 6.549], [3.688, 5.526, 11.673], [6.899, 2.22, 7.33], [9.575, 3.339, 14.896], [2.257, 0.732, 8.716], [5.237, 5.926, 11.42], [8.267, 9.838, 10.41], [7.51, 6.721, 7.984], [4.508, 1.939, 8.118], [8.569, 0.456, 6.595], [9.654, -0.254, 13.187], [9.344, 8.595, 12.909], [5.689, 4.797, 7.511], [3.51, 3.606, 13.483], [2.621, 10.382, 6.202], [6.006, 6.187, 8.283], [9.541, 4.578, 6.606], [8.461, 1.982, 7.111], [5.064, 9.919, 12.587], [5.658, 5.847, 9.794], [8.462, 8.655, 11.498], [9.264, 9.726, 7.385], [2.757, 4.906, 12.934], [2.67, 0.063, 17.575], [1.624, 3.633, 7.211], [1.3, -0.288, 11.737], [10.422, 0.526, 11.961], [5.227, 0.574, 5.949], [6.262, 4.897, 12.061], [0.638, 4.596, 6.346], [2.405, 6.011, 14.043], [5.017, 7.252, 7.562], [9.925, 4.679, 15.721], [5.566, 0.466, 11.467], [9.304, 4.631, 8.239], [4.519, 5.859, 5.413], [5.155, 7.275, 5.936], [0.322, 10.137, 7.43], [8.71, 8.025, 14.235], [3.014, 8.315, 11.944], [6.736, 7.377, 5.552], [9.87, 9.336, 19.171], [4.384, 8.617, 5.514], [4.37, 9.854, 8.06], [1.678, 0.597, 16.48], [9.695, 3.676, 10.674], [10.495, 3.589, 12.159], [8.979, 3.137, 6.089], [1.903, 9.219, 14.154], [10.008, 3.449, 9.124], [1.314, 4.47, 12.169], [0.358, 2.364, 14.975], [4.406, 1.956, 22.857], [2.684, 5.509, 20.156], [9.649, 0.545, 22.372], [4.408, 0.583, 24.331], [2.659, 3.074, 22.555], [7.816, -0.711, 20.448], [0.907, 1.959, 22.852], [6.342, 4.288, 18.658], [6.067, 0.292, 20.171], [4.519, 4.413, 20.397], [6.155, 0.545, 22.371], [4.404, 5.843, 24.302], [3.239, 1.401, 18.405], [0.819, 7.069, 20.646], [6.167, 9.334, 18.654], [2.661, 8.33, 22.543], [6.241, 5.557, 20.35], [6.19, 1.715, 18.761], [7.907, 3.404, 24.376], [0.942, 4.546, 20.224], [4.403, 3.401, 24.377], [0.91, 7.214, 22.823], [6.155, 4.552, 23.941], [9.655, 3.071, 22.56], [3.778, 9.492, 17.111], [4.412, 8.64, 24.361], [9.659, -0.711, 23.949], [0.793, 7.96, 18.751], [6.154, 3.071, 22.565], [0.909, 3.404, 24.37], [7.909, 7.21, 22.827], [4.542, 3.12, 18.731], [0.906, 5.843, 24.295], [6.152, 5.798, 22.349], [9.288, 4.255, 18.598], [9.665, 5.473, 20.204], [6.164, 8.328, 22.546], [2.659, 5.803, 22.345], [4.376, 1.751, 20.698], [4.516, 7.064, 16.881], [7.904, 0.586, 24.332], [0.911, 8.641, 24.361], [0.908, 0.585, 24.322], [9.532, 0.496, 20.237], [4.411, 7.211, 22.825], [7.904, 5.844, 24.304], [5.731, 5.51, 17.076], [4.532, 6.984, 20.628], [9.264, 1.524, 18.551], [4.506, 8.0, 14.206], [9.651, 5.8, 22.346], [7.913, 8.64, 24.366], [7.094, 5.826, 15.81], [7.901, 4.377, 20.675], [1.903, -0.671, 18.859], [2.658, 4.552, 23.934], [2.966, 4.343, 18.503], [7.904, 1.957, 22.858], [0.903, 1.335, 20.661], [7.984, 8.307, 19.046], [9.656, 4.551, 23.936], [2.667, 7.108, 18.814], [7.911, 6.97, 20.686], [6.162, -0.711, 23.95], [2.662, 0.547, 22.37], [7.9, 2.979, 19.139], [9.659, 8.328, 22.544], [2.662, -0.711, 23.947], [4.249, -0.812, 20.192], [2.777, 0.569, 20.339], [4.522, 8.074, 18.84], [6.262, 6.81, 18.688], [9.217, 6.714, 16.134], [8.266, 2.5, 15.332], [6.019, 1.825, 12.131], [4.884, 3.725, 16.723], [6.141, 3.554, 14.266], [9.687, 0.167, 16.135], [8.212, 8.537, 17.059], [0.861, 3.227, 17.663], [6.881, 3.294, 10.356], [0.758, 7.774, 16.739], [9.566, 6.815, 18.609], [2.71, 7.554, 15.54], [9.357, 3.818, 13.265], [6.169, 9.05, 15.777], [7.919, 1.745, 20.766], [0.283, 7.941, 12.457], [2.49, 1.423, 14.146]]}, "run_times": ["melt and quench of 2 cells with the learned potential PET-MAD, 64 runs (161 atoms): 1,948 to 7,378 s each on 4 vCPUs (AMD EPYC, Intel Xeon).", "r²SCAN relaxation in VASP, 126 runs (161 atoms): 1,208 to 7,001 s each on 16 vCPUs (AMD EPYC, Intel Xeon).", "HSE06 single point in VASP, 4 runs (161 atoms): 1,937 to 2,268 s each on 16 vCPUs (AMD EPYC)."]}